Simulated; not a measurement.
{"formula": "AlAs", "space_group": "F-43m", "property": "Seebeck coefficient against doping and temperature", "of": {"carriers": "electrons"}, "method": {"name": "Boltzmann equation at a constant relaxation time, on HSE06's bands with spin–orbit coupling, as our own script fitted them to its levels and r²SCAN's", "program": "The DFT code and BoltzTraP2 26.3.1", "known_error": "In our only tests with gaps over 1 eV in r²SCAN, on three oxides and TiCoSb, whose gaps reach 2.2 eV, it fell short of all 14 measured coefficients, typically by a third."}, "notes": ["BoltzTraP2 interpolated the bands from 156 k-points that symmetry leaves distinct, and misses further points near the edges by about 1 meV.", "Each mass is that of one parabolic band with as many electrons and the same conductivity or Seebeck coefficient.", "While one sign of carrier conducts, the coefficient depends on how the relaxation time changes with energy, and not on its length. The second set of values has scattering in proportion to the density of states, which in doped crystals missed measurements by more, nearly always falling short, and sometimes had the wrong sign.", "Doping only moves the Fermi level in the static crystal's bands, which is crude at 10²¹ per cm³. Phonon drag and polarons are left out, and whether the crystal can be so doped or so heated isn't calculated.", "The remaining notes are on the crystal's structure and ground state.", "The gap in r²SCAN is typically 20 to 30% too narrow, by our tests."], "caution": "Some of these results are doubtful; see the notes after them.", "structure": {"cell": {"a": 5.678}, "sites": [["Al", "4a", 0, 0, 0], ["As", "4c", 0.25, 0.25, 0.25]], "relaxed_in": "r²SCAN", "starting_structure": "a measured one from the Crystallography Open Database"}, "values": {"net_doping_per_cm3": [1e+18, 1e+19, 1e+20, 1e+21], "seebeck_coefficient_microvolt_per_K": {"300 K": [-455, -261, -97, -28], "600 K": [-547, -350, -167, -55], "900 K": [-604, -406, -217, -83]}, "seebeck_coefficient_with_scattering_by_density_of_states_microvolt_per_K": {"300 K": [-404, -213, -65, -11], "600 K": [-494, -298, -121, -25], "900 K": [-547, -350, -163, -39]}, "conductivity_over_relaxation_time_1e18_per_ohm_m_s": {"300 K": [0.088, 0.87, 8.3, 68], "600 K": [0.083, 0.83, 8.0, 68], "900 K": [0.079, 0.79, 7.7, 67]}, "fermi_level_above_the_conduction_band_bottom_eV": {"300 K": [-0.07, -0.01, 0.1, 0.42], "600 K": [-0.2, -0.08, 0.07, 0.41], "900 K": [-0.35, -0.17, 0.03, 0.4]}, "conductivity_mass_in_electron_masses": {"300 K": [0.32, 0.32, 0.34, 0.41], "600 K": [0.34, 0.34, 0.35, 0.42], "900 K": [0.36, 0.36, 0.37, 0.42]}, "seebeck_mass_in_electron_masses": {"300 K": [0.74, 0.74, 0.75, 0.92], "600 K": [0.76, 0.76, 0.77, 0.94], "900 K": [0.78, 0.79, 0.8, 0.96]}, "highest_power_factor_over_relaxation_time_1e10_W_per_m_K2_s": {"300 K": 8.3, "600 K": 23, "900 K": 46}, "doping_at_that_power_factor_per_cm3": {"300 K": 6e+19, "600 K": 2e+20, "900 K": 1e+21}, "seebeck_coefficient_at_that_power_factor_microvolt_per_K": {"300 K": -132, "600 K": -131, "900 K": -83}, "with_a_coefficient_of_at_least_100_microvolt_per_K": {"highest_power_factor_over_relaxation_time_1e10_W_per_m_K2_s": {"900 K": 45}, "doping_at_that_power_factor_per_cm3": {"900 K": 6e+20}, "seebeck_coefficient_at_that_power_factor_microvolt_per_K": {"900 K": -101}}, "gap_of_these_bands_eV": 1.99}, "ground_state": {"method": "r²SCAN", "program": "dft", "energy_above_hull_meV_per_atom": 0, "magnetic_order": "none"}, "notes_on_the_results": {"notes": ["The bands are r²SCAN's, corrected by a fit to HSE06's own levels at 58 k-points. Near the edges the fit misses a point that is left out of it by about 1 meV, on average.", "The bands have a gap of 1.99 eV, against a gap of 1.72 eV in r²SCAN with spin–orbit coupling.", "Within 0.3 eV of their bottom, the conduction bands have minima at X (3 valleys). Valleys with a barrier of under 15 meV between them count as one.", "The highest power factor is sought among the dopings of 10¹⁷ to 10²¹ per cm³ that give the coefficient the carriers' own sign, and leave the Fermi level within 0.5 eV of the gap. At 900 K it is still rising at one of those limits. At 900 K its coefficient is under 100 μV/K in size, so the carriers' own conduction of heat would leave a poor thermoelectric."]}, "run_times": {"this_property": ["r²SCAN+SOC single point with band energies, 5 runs (2 atoms, 6×6×6 k-mesh): from 3 s (bands at 2 k-points) to 10 s (bands at 99 k-points) on 4 vCPUs, summing to 30 s.", "Gaussian-process model of a hybrid's correction to the bands, 3 runs: 1 s each on 4 vCPUs (AMD EPYC), summing to 3 s.", "HSE06+SOC single point with band energies, 2 runs (2 atoms, 5×5×5 k-mesh, light settings): 58 s (bands at 20 k-points) and 77 s (bands at 28 k-points) on 16 vCPUs.", "BoltzTraP2, band interpolation and Boltzmann transport (2 atoms, 10 bands, 156 irreducible k-points): 20 s on 4 vCPUs (AMD EPYC).", "BoltzTraP2, band interpolation and search for valleys (2 atoms, 10 bands, 156 irreducible k-points): 40 s on 4 vCPUs (AMD EPYC).", "Together these used 42 vCPU-minutes."]}}